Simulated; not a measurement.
{"formula": "LiMnFeF6", "space_group": "P321", "property": "surface energy and band edges", "of": {"face": "(1 0 -1 1)", "terminations": ["F, with Li at 0.44 Å beneath it as cut", "Mn, with 3 F at 0.15 Å beneath it as cut"]}, "method": {"name": "r²SCAN+U (U = 1.7 eV on Mn and 2.5 eV on Fe) on a slab", "program": "dft"}, "notes": ["The cut breaks 6.4 Mn–F (2.07 to 2.12 Å), 5.2 Li–F (1.97 to 2.08 Å) and 1.3 Fe–F (1.94 Å) bonds per nm², for the two new faces together.", "The slab's two sides differ, so its energy and stress are their means, and any pair of numbers is in the order of the terminations.", "With a U, the d or f electrons at a face may have several states, and no other was sought.", "The slab is bare and stoichiometric. A learned potential (PET-OMat) chose its cut.", "The remaining notes are on the crystal's structure and ground state.", "In our tests on five chlorides and bromides, the gap in r²SCAN with a U was up to 1.5 eV too narrow. We have tested no fluoride, whose gap may be several eV too narrow.", "r²SCAN+U can choose the wrong magnetic order, or give one to a crystal that really has none."], "caution": "Some of these results are doubtful; see the notes after them.", "structure": {"cell": {"a": 8.715, "c": 4.721}, "sites": [["Li", "3e", 0.2959, 0, 0], ["Mn", "3f", 0.6367, 0, 0.5], ["Fe", "1b", 0, 0, 0.5], ["Fe", "2d", "1/3", "2/3", 0.9997], ["F", "6g", 0.0993, 0.8849, 0.7271], ["F", "6g", 0.1213, 0.5415, 0.7697], ["F", "6g", 0.2213, 0.7689, 0.2265]], "relaxed_in": "r²SCAN+U (U = 1.7 eV on Mn and 2.5 eV on Fe)", "starting_structure": "a calculated one from the Materials Project", "slab": {"atoms": 135, "thickness_A": 20.0, "surface_cell": {"a": 8.71, "b": 9.91, "gamma": 63.9}}}, "values": {"mean_surface_energy_J_per_m2": null, "ionisation_energy_eV": null, "electron_affinity_eV": null}, "ground_state": {"method": "r²SCAN+U", "program": "dft", "energy_above_hull_meV_per_atom": 12, "magnetic_order": "ferrimagnetic"}, "notes_on_the_results": {"notes": ["As cut, the slab has an electric field inside, from a polar cut or from charge that passes between its sides, and it wasn't relaxed. Another termination of this face needn't have one. Such a field tilts a slab's levels, and makes its energy depend on its thickness. So its figures are unreliable, and none is given as a value.", "The remaining notes are on the crystal's structure and ground state.", "The crystal lies 12 meV per atom above another structure of this formula, one from the Materials Project in space group P321 too but with its atoms arranged differently."], "on_the_method": {"known_error": "None applies, since it gives no value."}}, "run_times": {"this_property": ["The learned potential PET-OMat, first guess at the structure, which DFT may not use (27 atoms): 7 s on 4 vCPUs (Intel Xeon).", "The learned potential PET-OMat, screening and relaxations of candidate slabs, 7 runs: from 12 s (at most 96 atoms) to 12 min (at most 200 atoms, 9 faces) on 16 vCPUs (AMD EPYC), summing to 24 min.", "r²SCAN+U single point, 13 runs (spin-polarised): from 22 s (54 atoms, 6 k-points, cell with vacuum) to 22 min (135 atoms, 48 k-points, cell with vacuum) on 16 vCPUs, summing to 69 min.", "r²SCAN+U single point, 4 runs (spin-polarised): from 35 s (27 atoms, 60 k-points) to 6.3 min (81 atoms, 10 k-points, cell with vacuum) on 4 vCPUs, summing to 9.0 min.", "r²SCAN+U single point, 3 runs (spin-polarised, cell with vacuum): from 13 min (135 atoms, 42 k-points) to 41 min (162 atoms, 36 k-points) on 32 vCPUs, summing to 84 min.", "r²SCAN+U single point, 2 runs (27 atoms, spin-polarised): 13 s (714 k-points) and 14 s (756 k-points) on one H100 GPU.", "r²SCAN+U relaxation in a fixed cell, 4 runs (8 k-points, spin-polarised, cell with vacuum): from 69 s (54 atoms, 6 steps) to 4.5 min (135 atoms, 6 steps) on 16 vCPUs, summing to 9.9 min.", "r²SCAN+U single point with band energies, 2 runs (bands at 22 k-points, spin-polarised, cell with vacuum): 2.6 min (81 atoms, 15 k-points) and 4.1 min (135 atoms, 10 k-points) on 16 vCPUs (AMD EPYC).", "r²SCAN+U single point with band energies (27 atoms, 36 k-points, bands at 1 k-point, spin-polarised): 33 s on 4 vCPUs (Intel Xeon).", "HSE06 single point with band energies (27 atoms, 36 k-points, bands at 5 k-points, spin-polarised): 1.9 min on 16 vCPUs (AMD EPYC).", "HSE06 single point, 2 runs (spin-polarised, cell with vacuum): 2.7 min (81 atoms, 3 k-points) and 2.9 min (54 atoms, 6 k-points) on 16 vCPUs (AMD EPYC).", "Together these used 77 vCPU-hours and 27 s of an H100.", "These runs were for 6 cuts of its faces together."]}}